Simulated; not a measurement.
{"formula": "C6H6MnN4S2", "space_group": "P2_1/c", "property": "orbital make-up of the electronic states", "method": {"name": "r²SCAN+rVV10, with Löwdin's projections of the states", "program": "our DFT code", "known_error": "In our tests on 61 crystals, our DFT code and VASP agreed within 0.05 eV on a centre and 1 point on a share nine times in ten, but another choice of orbitals often changes a share by 10 to 60% of itself, and typically moves a centre by 0.1 eV, or by 0.3 for an early metal's d and 0.7 for a metal's p."}, "notes": ["Our DFT code projects the states on free atoms' orbitals, made orthogonal by Löwdin's method, and our own script averages over energy, so counts and shares are approximate.", "A shell's centre is the mean energy of the middle 80% of its filled states, over all its element's atoms, and its marks are the means around their 10% and 90% points. Its count includes its share of the bonds, so a formally empty shell has one too.", "What a shell has below the lowest energy that is counted, as in the 2s bands of N, O and F, is left out, so its count can be short.", "Energies are from the valence-band top, and states are counted down to −12 eV. A shell may have gaps between its marks, so its centre is a mean and needn't be a level. Weight in a distant band can pull a mark far out, and the centre too.", "The shares of the highest filled and the lowest empty state are means over any states that are degenerate with them. Those within 0.3 eV can differ, since a flatter band nearby can outweigh that state.", "The rest of the states lies in shells that aren't named, such as most elements' outer s, or in no orbital, as between the atoms. Most metals' empty p shells aren't projected on, so their neighbours' counts and shares take in part of that weight.", "The remaining notes are on the crystal's structure and ground state.", "Without a U, the gap in r²SCAN+rVV10 of a compound with moments on an open d shell can be several times too narrow.", "r²SCAN+rVV10 can choose the wrong magnetic order, or give one to a crystal that really has none."], "structure": {"cell": {"a": 8.885, "b": 8.873, "c": 13.722, "beta": 113.6}, "sites": [["Mn", "4e", 0.0146, 0.0496, 0.3884], ["C", "4e", 0.1383, 0.7203, 0.3463], ["C", "4e", 0.1416, 0.6068, 0.609], ["C", "4e", 0.2069, 0.0424, 0.1117], ["C", "4e", 0.3069, 0.0928, 0.6041], ["C", "4e", 0.3512, 0.2952, 0.8887], ["C", "4e", 0.4828, 0.7461, 0.5849], ["N", "4e", 0.0908, 0.727, 0.6056], ["N", "4e", 0.1072, 0.6577, 0.8657], ["N", "4e", 0.167, 0.0543, 0.5638], ["N", "4e", 0.2168, 0.1678, 0.3652], ["H", "4e", 0.1311, 0.1248, 0.1304], ["H", "4e", 0.2082, 0.0693, 0.0343], ["H", "4e", 0.332, 0.0472, 0.1727], ["H", "4e", 0.3968, 0.6694, 0.0358], ["H", "4e", 0.4615, 0.6405, 0.5403], ["H", "4e", 0.4649, 0.729, 0.6584], ["S", "4e", 0.1795, 0.5498, 0.3211], ["S", "4e", 0.4944, 0.1465, 0.6519]], "relaxed_in": "r²SCAN+rVV10", "starting_structure": "a measured one from the Crystallography Open Database"}, "values": {"filled_shells": {"Mn 3d": {"electrons_per_atom": 5.2, "centre_eV": -1.94, "lower_mark_eV": -5.3, "upper_mark_eV": -0.1}, "C 2p": {"electrons_per_atom": 2.5, "centre_eV": -5.79, "lower_mark_eV": -8.0, "upper_mark_eV": -3.7}, "N 2p": {"electrons_per_atom": 3.7, "centre_eV": -4.71, "lower_mark_eV": -7.1, "upper_mark_eV": -1.7}, "H 1s": {"electrons_per_atom": 0.6, "centre_eV": -6.51, "lower_mark_eV": -8.4, "upper_mark_eV": -3.9}, "S 3p": {"electrons_per_atom": 4.3, "centre_eV": -2.62, "lower_mark_eV": -6.4, "upper_mark_eV": -0.7}}, "shares_within_0.3_eV_of_the_valence_band_top_percent": {"Mn 3d": 52, "S 3p": 21, "N 2p": 15, "C 2p": 3, "the rest": 8}, "shares_within_0.3_eV_of_the_conduction_band_bottom_percent": {"Mn 3d": 56, "C 2p": 23, "N 2p": 8, "S 3p": 5, "H 1s": 3, "the rest": 5}, "shares_of_the_highest_filled_state_percent": {"Mn 3d": 57, "S 3p": 16, "N 2p": 14, "C 2p": 2, "the rest": 10}, "shares_of_the_lowest_empty_state_percent": {"Mn 3d": 55, "C 2p": 25, "N 2p": 9, "S 3p": 4, "H 1s": 3, "the rest": 4}}, "ground_state": {"method": "r²SCAN+rVV10", "program": "our DFT code", "energy_above_hull_meV_per_atom": 245, "magnetic_order": "antiferromagnetic"}, "notes_on_the_results": {"notes": ["The remaining notes are on the crystal's structure and ground state.", "Its volume ends 5% smaller than in the measured structure from which it began. The calculation leaves out thermal and zero-point expansion."]}, "run_times": {"this_property": ["Our DFT code, r²SCAN+rVV10 single point with density of states (76 atoms, 3×3×3 k-mesh, 245-point k-mesh for the density of states, spin-polarised): 22 min on 16 vCPUs (AMD EPYC)."]}}